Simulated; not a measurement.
{"formula": "NiO", "space_group": "Fm-3m", "property": "relaxed structure and ground state", "method": {"name": "revPBE", "program": "dft", "in_general": "The crystal is relaxed with density functional theory in a plane-wave PAW code, using revPBE, a GGA functional, with spin. DFT starts from a learned potential's guess (PET-MAD or PET-OMat) where that lies near the starting structure, and from the starting structure too where the guess goes far. A few collinear magnetic orders are tried wherever a moment survives, and the relaxation keeps the starting symmetry unless such an order lowers it. All this is at 0 K, for perfectly ordered crystals, without zero-point energy, spin–orbit coupling, a Hubbard U or long-range dispersion forces."}, "values": {"volume_Å3_per_atom": 9.44, "density_g_per_cm3": 6.57, "formation_energy_eV_per_atom": -0.523, "band_gap_eV": 1.0, "least_direct_gap_eV": 1.15, "magnetic_order": "antiferromagnetic", "net_spin_moment_μB_per_formula_unit": 0.0, "largest_atomic_spin_moment_μB": 1.4}, "structure": {"cell": {"a": 4.227}, "sites": [["Ni", "4a", 0, 0, 0], ["O", "4b", 0.5, 0.5, 0.5]], "relaxed_in": "revPBE", "starting_structure": "a measured one from the Crystallography Open Database", "before_relaxation": {"space_group": "Fm-3m", "cell": {"a": 4.177}, "sites": [["Ni", "4a", 0, 0, 0], ["O", "4b", 0.5, 0.5, 0.5]]}}, "measured": ["Measured at an unlisted temperature: a = 4.177 Å (Malingowski et al., Inorganic Chemistry, 2012; COD 4329325). The relaxed volume is 3.6% larger."], "notes_on_the_results": {"notes": ["Relaxed NiO: space group Fm-3m, 2 atoms in the primitive cell, 9.44 Å³ per atom, 6.57 g/cm³", "Neighbours: Ni has 6 O at 2.11 Å [NiO₆ octahedron]. O has 6 Ni at 2.11 Å. The shortest Ni–Ni distance is 2.99 Å.", "Formation energy: −0.523 eV per atom, from ferromagnetic fcc Ni (space group Fm-3m) and O₂ molecules.", "Magnetism: antiferromagnetic, with no net moment. Spins are opposed in half of the Ni–Ni pairs at 2.99 Å and in all at 4.23 Å. The spins form alternating (111) layers, 2.4 Å apart. The pairs that O bridges at over 140° are Ni–O–Ni at 4.23 Å (180°), all opposed. The moments within atomic spheres, whose radii are about 0.4 of each atom's shortest bond and so grow with it, are Ni ±1.40 μB.", "This is the lowest state found from seven collinear starts. On the structure relaxed from parallel spins, rougher runs with fewer k-points give the states these energies in meV per Ni, by the share of Ni–Ni pairs that are opposed: this order (half at 3.01 Å and all at 4.26 Å), −241; 1/4 at 3.01 Å and half at 4.26 Å, −143; 1/3 at 3.01 Å and 1/3 at 4.26 Å, −83; 2/3 at 3.01 Å and 1/3 at 4.26 Å, −66; parallel, 0. With each relaxed and with the full k-points, this state lies 247 meV per Ni below parallel spins. The list leaves out further states, from +34 up. In the list, the states at −83, −66 and 0 are metals.", "This order strains the crystal by up to 0.4%, which is averaged out in the structure above.", "Band gap (revPBE): 1.00 eV, indirect. The least direct gap is 1.15 eV. That is in the zone of the magnetic cell, which is twice as large as the crystal's primitive cell and folds its bands."]}, "run_times": {"this_calculation": ["revPBE single point, 11 runs: from 1 s (2 atoms, 10×10×10 k-mesh, light settings) to 15 s (8 atoms, 256 k-points, spin-polarised, light settings) on 4 vCPUs (Intel Xeon), summing to 59 s.", "revPBE relaxation, 3 runs (spin-polarised): from 6 s (4 atoms, 256 k-points, 5 steps) to 50 s (2 atoms, 22×22×22 k-mesh, 4 steps) on 4 vCPUs (Intel Xeon), summing to 75 s.", "revPBE single point with band energies, 3 runs (4 atoms, 1,323 k-points, spin-polarised): from 6 s (bands at 37 k-points) to 8 s (bands at 156 k-points) on 4 vCPUs (Intel Xeon), summing to 20 s.", "Together these used 10 vCPU-minutes."]}}